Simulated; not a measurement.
{"formula": "GdTaO4", "space_group": "I4_1/a", "property": "band gap and magnetic moments under pressure", "method": {"name": "r²SCAN, from cells of slightly less and more volume with the shape and atoms relaxed, at 0 K", "program": "dft", "known_error": "In our tests of r²SCAN on nine mostly stiff crystals without moments, the gap's dE/d ln V was on average 1.0 eV from the measured one and its dE/dP 7 meV per GPa, though a soft crystal's error per GPa can be many times that, and those tests say nothing of a magnet's slopes."}, "notes": ["The slopes leave out spin–orbit coupling, which can change them.", "The remaining notes are on the crystal's structure and ground state.", "In a wide-gap oxide of Ti, V, Nb, Ta, Mo or W, the gap in r²SCAN is typically 0 to 15% below the measured edge of absorption, by our tests.", "r²SCAN can choose the wrong magnetic order, or give one to a crystal that really has none."], "caution": "Some of these results are doubtful; see the notes after them.", "structure": {"origin_choice": 2, "cell": {"a": 5.25, "c": 11.115}, "sites": [["Gd", "4a", 0, 0.25, 0.125], ["Ta", "4b", 0, 0.25, 0.625], ["O", "16f", 0.175, 0.0033, 0.7146]], "relaxed_in": "r²SCAN", "starting_structure": "a guess, made by putting other elements into another crystal's structure, and relaxing or resizing it with learned potentials"}, "values": {"gap_slope_with_pressure_meV_per_GPa": null, "gap_slope_with_log_volume_eV": null, "least_direct_gap_slope_with_log_volume_eV": null, "log_moment_slope_with_log_volume": 0.02, "hydrostatic_bulk_modulus_GPa": 134}, "ground_state": {"method": "r²SCAN", "program": "dft", "energy_above_hull_meV_per_atom": 16, "band_gap_eV": 4.89, "band_gap_with_spin_orbit_eV": 4.82, "magnetic_order": "antiferromagnetic"}, "notes_on_the_results": {"notes": ["With 2% less and more volume (steps of 0.02 in ln V), and the shape and atoms relaxed, in the same magnetic order, the pressure changes by +2.79 and −2.58 GPa, which is a bulk modulus of 134 GPa. Each 1% of volume changes a by 0.27% and c by 0.47%.", "The r²SCAN gap changes by +42 meV when squeezed and by −59 meV when stretched. Those make no single slope. The squeezed side alone gives a dE/d ln V of −2.11 eV and the stretched side −2.93, and neither counts as a result.", "The least direct gap changes by +67 meV when squeezed and by −92 meV when stretched. Those make no single slope. The squeezed side alone gives a dE/d ln V of −3.33 eV and the stretched side −4.59, and neither counts as a result.", "The integral of the spin density's size, which is 1.18 μB per atom, changes by −0.04% when squeezed and by +0.04% when stretched, so d ln m/d ln V is 0.02.", "In this method a strain lowers the structure's energy, so it is mechanically unstable, and these results are for it with its symmetry kept.", "The remaining notes are on the crystal's structure and ground state.", "The crystal lies 16 meV per atom above another structure of this formula, one from the Materials Project in space group P2/c."]}, "run_times": {"this_property": ["r²SCAN relaxation in a fixed cell, 5 runs (12 atoms, 245 k-points, spin-polarised): from 11 s (1 step) to 32 s (4 steps) on 16 vCPUs (AMD EPYC), summing to 1.8 min.", "r²SCAN single point with band energies, 3 runs (12 atoms, 245 k-points, bands at 27 k-points, spin-polarised): 10 to 15 s each on 16 vCPUs (AMD EPYC), summing to 38 s.", "Together these used 38 vCPU-minutes."]}}